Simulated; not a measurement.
{"formula": "SrCuCo2F8", "space_group": "Cmmm", "property": "band gap", "method": {"name": "HSE06, without phonons or spin–orbit coupling", "program": "dft", "known_error": "In our tests on 44 magnetic insulators of 3d metals, HSE06 missed the measured gap, mostly an edge of absorption, by 0.7 eV on average, and was usually too wide."}, "notes": ["Whether the gap is direct is judged in the zone of the magnetic cell, which is twice as large as the crystal's primitive cell and folds its bands.", "Excitations within a partly filled d shell can absorb light far below this gap.", "The remaining notes are on the crystal's structure and ground state.", "r²SCAN+U can choose the wrong magnetic order, or give one to a crystal that really has none."], "values": {"band_gap_eV": 3.4, "gap_type": "indirect, but nearly direct", "least_direct_gap_eV": 3.42, "sizes_of_the_largest_moments_within_atomic_spheres_μB": {"Co": 2.65, "Cu": 0.83}}, "structure": {"cell": {"a": 6.787, "b": 7.207, "c": 6.594}, "sites": [["Sr", "2a", 0, 0, 0], ["Cu", "2d", 0, 0, 0.5], ["Co", "4l", 0, 0.5, 0.2661], ["F", "4i", 0, 0.3318, 0], ["F", "4j", 0, 0.316, 0.5], ["F", "8o", 0.2013, 0, 0.291]], "relaxed_in": "r²SCAN+U (U = 2.3 eV on Co)", "starting_structure": "a calculated one from the Alexandria database"}, "ground_state": {"method": "r²SCAN+U", "program": "dft", "energy_above_hull_meV_per_atom": 89, "band_gap_eV": 1.25, "magnetic_order": "antiferromagnetic"}, "run_times": {"this_property": ["HSE06 single point with band energies (24 atoms, 3×3×3 k-mesh, bands at 6 k-points, spin-polarised): 55 s on 16 vCPUs (AMD EPYC)."]}}